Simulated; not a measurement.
{"material": "amorphous Ca₀.₆La₀.₄O₁.₂ on Si", "family": "amorphous insulators on silicon, germanium and other cubic channels", "design": {"channel": "Si", "host": "Ca", "guest": "La", "share": 0.4, "nitrogen": 0}, "what": "one periodic stack of amorphous Ca₀.₆La₀.₄O₁.₂ and Si(001), with two interfaces", "formula": "Ca30La20O76Si88", "method": "A stack is periodic, with two abrupt interfaces on Si(001), and has no native oxide, interlayer, hydrogen or fixed charge. The insulator has just enough extra anions to take the electrons of the faces' cut bonds. The insulator was melted and quenched between the faces by the learned potential PET-MAD, with every mass set to 25 u, under restraints that keep the channel whole, its back bonds free of anions, the anions apart and the film unpolarised. Then r²SCAN relaxed it for up to about eight steps at one k-point, with the channel's inner planes held, and lined up the two sides by the potentials at their atoms. The insulator's edges are medians over 6 cells of the glass alone, which PET-MAD quenched and r²SCAN relaxed. They are from PBE0 with 1/ε∞ of exact exchange, in one snapshot of PET-MAD's zero-point and 300 K vibrations. The channel's edges are HSE06's at r²SCAN's lattice, with the valence edge raised as spin–orbit coupling raises r²SCAN's. The code is our DFT code, but for the channel's lattice and spin–orbit shift and the glass's ε∞, which are VASP's.", "check_against_measurements": {"summary": "This method failed its check, against internal photoemission from one group on 12 channels and photoemission from seven groups on silicon. Between channels, a change in the insulator's conduction edge over the channel's valence edge was 0.68 eV off (root mean square), where 0.5 was allowed and predicting no change gives 0.70. A change of insulator was 0.69 eV off for electrons, against 0.64, and 0.87 for holes, against 0.92. Without silica, both were about twice as far off as predicting no change. Against internal photoemission, the conduction edges of insulators other than silica lay 0.5 eV too low on silicon, on average, and 0.5 eV too high on germanium. Barriers for holes were 0.7 eV too high on average, and Al₂O₃'s and HfO₂'s on silicon 0.9 to 2.3 eV too high. Nine of the alloy channels weren't compared, SiGe among them. The channel's gap, which the barrier for electrons subtracts, is unchecked, as are the density, the permittivity and the bonds.", "properties": {}}, "caveats": ["The potential feels no long-range field, and it sets where the ions near the interface end up, and so the interface's dipole. Melting eight pairs again in r²SCAN moved their mean barriers by up to 0.7 eV, and the standard errors leave that out.", "A stack has a gap if r²SCAN gives it over 0.3 eV at its one k-point. The others are averaged in, and the mean is unsound if they are the majority.", "By our own rule, a cell is partly crystallised if its cations' strongest Bragg peak is over half a perfect crystal's. Glassy ones have 0.15 to 0.4 of it, and some lie between.", "The hybrid's gaps of these glasses can miss those of real films by about 2 eV either way. Silica's is 9.9 eV against a measured 8.9 (Afanas'ev and Stesmans, 2000)."], "this_stack": {"electron_barrier_ev": 1.413, "hole_barrier_ev": 2.153, "r2scan_gap_at_one_k_point_ev": 1.199}, "mean_of_all_stacks": {"electron_barrier_ev": 1.303, "hole_barrier_ev": 2.262, "percent_with_a_gap": 100.0}, "partly_crystallised": false, "strongest_bragg_peak_of_the_cations": 0.205, "mean_atom_of_the_channel_faces": {"bonds_to_insulator_anions": 2.0, "bonds_to_insulator_cations": 0.0, "bonds_along_the_face": 0.0, "share_with_under_four_bonds": 0.0}, "largest_force_left_ev_angstrom": 0.073, "quench_ps": 14.4, "structure_from_learned_potential": {"lattice_angstrom": [[10.88, 0.0, 0.0], [0.0, 10.88, 0.0], [0.0, 0.0, 33.349]], "sites_fractional": [["Si", 0.9774, 0.9874, 0.4051], ["Si", 0.2797, 0.2713, 0.41], ["Si", 0.0262, 0.5263, 0.4088], ["Si", 0.2276, 0.7394, 0.4123], ["Si", 0.5275, 0.0314, 0.4058], ["Si", 0.7372, 0.232, 0.4049], ["Si", 0.4762, 0.489, 0.4076], ["Si", 0.7722, 0.7814, 0.4062], ["Si", 0.1296, 0.3764, 0.3694], ["Si", 0.3797, 0.1319, 0.3668], ["Si", 0.1267, 0.8785, 0.3688], ["Si", 0.3689, 0.6318, 0.3682], ["Si", 0.6257, 0.3816, 0.3681], ["Si", 0.8739, 0.1258, 0.3636], ["Si", 0.6272, 0.8817, 0.3657], ["Si", 0.8778, 0.6288, 0.3683], ["Si", 0.0037, 0.2542, 0.3267], ["Si", 0.2524, 0.0023, 0.3276], ["Si", 0.0034, 0.7528, 0.3267], ["Si", 0.2504, 0.5018, 0.3266], ["Si", 0.5033, 0.2549, 0.3259], ["Si", 0.7503, 0.0013, 0.324], ["Si", 0.4998, 0.7512, 0.3271], ["Si", 0.7527, 0.5032, 0.3271], ["Si", 0.125, 0.125, 0.2855], ["Si", 0.375, 0.375, 0.2855], ["Si", 0.125, 0.625, 0.2855], ["Si", 0.375, 0.875, 0.2855], ["Si", 0.625, 0.125, 0.2855], ["Si", 0.875, 0.375, 0.2855], ["Si", 0.625, 0.625, 0.2855], ["Si", 0.875, 0.875, 0.2855], ["Si", 0.0, 0.0, 0.2447], ["Si", 0.25, 0.25, 0.2447], ["Si", 0.0, 0.5, 0.2447], ["Si", 0.25, 0.75, 0.2447], ["Si", 0.5, 0.0, 0.2447], ["Si", 0.75, 0.25, 0.2447], ["Si", 0.5, 0.5, 0.2447], ["Si", 0.75, 0.75, 0.2447], ["Si", 0.125, 0.375, 0.2039], ["Si", 0.375, 0.125, 0.2039], ["Si", 0.125, 0.875, 0.2039], ["Si", 0.375, 0.625, 0.2039], ["Si", 0.625, 0.375, 0.2039], ["Si", 0.875, 0.125, 0.2039], ["Si", 0.625, 0.875, 0.2039], ["Si", 0.875, 0.625, 0.2039], ["Si", 0.0, 0.25, 0.1631], ["Si", 0.25, 0.0, 0.1631], ["Si", 0.0, 0.75, 0.1631], ["Si", 0.25, 0.5, 0.1631], ["Si", 0.5, 0.25, 0.1631], ["Si", 0.75, 0.0, 0.1631], ["Si", 0.5, 0.75, 0.1631], ["Si", 0.75, 0.5, 0.1631], ["Si", 0.125, 0.125, 0.1223], ["Si", 0.375, 0.375, 0.1223], ["Si", 0.125, 0.625, 0.1223], ["Si", 0.375, 0.875, 0.1223], ["Si", 0.625, 0.125, 0.1223], ["Si", 0.875, 0.375, 0.1223], ["Si", 0.625, 0.625, 0.1223], ["Si", 0.875, 0.875, 0.1223], ["Si", 0.9992, 0.0011, 0.0811], ["Si", 0.2559, 0.2431, 0.0819], ["Si", 0.0041, 0.4959, 0.0802], ["Si", 0.2498, 0.7494, 0.0806], ["Si", 0.5008, 0.9989, 0.0802], ["Si", 0.7537, 0.246, 0.0799], ["Si", 0.5039, 0.4963, 0.0823], ["Si", 0.7546, 0.7448, 0.0816], ["Si", 0.1344, 0.3663, 0.041], ["Si", 0.3757, 0.1208, 0.0374], ["Si", 0.1224, 0.8757, 0.0403], ["Si", 0.3789, 0.6203, 0.042], ["Si", 0.6264, 0.3704, 0.04], ["Si", 0.8789, 0.1229, 0.0366], ["Si", 0.6293, 0.8704, 0.0414], ["Si", 0.8798, 0.6212, 0.0388], ["Si", 0.0313, 0.2302, 0.9973], ["Si", 0.2272, 0.0113, 0.9974], ["Si", 0.9837, 0.7698, 0.9985], ["Si", 0.2815, 0.4723, 0.0021], ["Si", 0.4881, 0.2637, 0.9973], ["Si", 0.7705, 0.9687, 0.9988], ["Si", 0.5209, 0.726, 0.0024], ["Si", 0.7341, 0.5118, 0.9994], ["O", 0.9791, 0.4749, 0.4522], ["O", 0.5123, 0.7632, 0.517], ["O", 0.6624, 0.4132, 0.5122], ["O", 0.7377, 0.3817, 0.7507], ["O", 0.7144, 0.72, 0.8884], ["Ca", 0.0224, 0.2637, 0.4564], ["O", 0.8032, 0.2812, 0.4456], ["O", 0.9985, 0.4825, 0.5751], ["O", 0.8315, 0.6123, 0.5154], ["O", 0.9202, 0.0872, 0.9014], ["O", 0.2625, 0.3894, 0.8362], ["Ca", 0.6995, 0.9343, 0.7674], ["O", 0.2353, 0.2196, 0.4527], ["O", 0.1209, 0.5471, 0.891], ["Ca", 0.2786, 0.7667, 0.6524], ["O", 0.6289, 0.0595, 0.721], ["La", 0.5486, 0.2424, 0.5982], ["Ca", 0.9495, 0.3278, 0.7526], ["Ca", 0.4821, 0.5536, 0.5201], ["O", 0.2252, 0.5242, 0.9608], ["Ca", 0.3111, 0.4701, 0.589], ["O", 0.8279, 0.9751, 0.5325], ["O", 0.6116, 0.5898, 0.8044], ["O", 0.4739, 0.7692, 0.9584], ["O", 0.7707, 0.2782, 0.5798], ["O", 0.1171, 0.8534, 0.7683], ["O", 0.0466, 0.0527, 0.5873], ["O", 0.5475, 0.1177, 0.5378], ["Ca", 0.8077, 0.5928, 0.771], ["La", 0.5195, 0.6902, 0.7395], ["O", 0.51, 0.862, 0.7836], ["O", 0.6213, 0.2798, 0.6645], ["La", 0.058, 0.5954, 0.5195], ["Ca", 0.4898, 0.985, 0.9444], ["O", 0.5474, 0.2044, 0.9576], ["La", 0.0403, 0.531, 0.6455], ["Ca", 0.5686, 0.2471, 0.7366], ["O", 0.4077, 0.689, 0.8717], ["O", 0.4644, 0.7932, 0.6798], ["Ca", 0.1662, 0.2583, 0.6945], ["O", 0.9248, 0.5431, 0.7129], ["O", 0.3821, 0.3784, 0.4202], ["O", 0.5131, 0.2895, 0.8004], ["Ca", 0.8603, 0.7357, 0.6863], ["La", 0.7751, 0.2199, 0.9338], ["O", 0.8747, 0.8674, 0.9849], ["O", 0.5545, 0.9653, 0.881], ["O", 0.1553, 0.8682, 0.8673], ["La", 0.0621, 0.9573, 0.7083], ["La", 0.8994, 0.879, 0.5939], ["Ca", 0.0681, 0.4628, 0.8328], ["Ca", 0.3873, 0.1099, 0.4917], ["Ca", 0.1368, 0.0514, 0.9083], ["Ca", 0.4495, 0.0033, 0.6879], ["O", 0.7079, 0.0109, 0.9568], ["Ca", 0.5788, 0.7873, 0.8421], ["O", 0.0426, 0.7171, 0.9579], ["O", 0.7038, 0.2186, 0.8703], ["O", 0.6262, 0.6187, 0.9901], ["Ca", 0.993, 0.8173, 0.8235], ["O", 0.144, 0.4013, 0.7484], ["O", 0.5243, 0.5527, 0.4487], ["Ca", 0.2948, 0.2705, 0.7803], ["O", 0.7739, 0.4658, 0.9546], ["O", 0.8751, 0.9329, 0.6607], ["O", 0.0273, 0.1491, 0.7292], ["Ca", 0.7227, 0.0815, 0.6651], ["O", 0.2372, 0.9948, 0.6702], ["O", 0.0169, 0.3305, 0.6514], ["O", 0.5048, 0.431, 0.8804], ["Ca", 0.492, 0.7725, 0.4512], ["Ca", 0.0072, 0.5135, 0.9455], ["Ca", 0.7699, 0.9211, 0.8953], ["O", 0.9919, 0.6257, 0.7986], ["O", 0.3364, 0.2719, 0.61], ["Ca", 0.4185, 0.4059, 0.6712], ["O", 0.4733, 0.9789, 0.4471], ["La", 0.7497, 0.4362, 0.6828], ["O", 0.8781, 0.8808, 0.4195], ["O", 0.7018, 0.7939, 0.5853], ["O", 0.3262, 0.6573, 0.7729], ["La", 0.2986, 0.8751, 0.8067], ["O", 0.2571, 0.0127, 0.5297], ["O", 0.9054, 0.3351, 0.8189], ["O", 0.0216, 0.0576, 0.4447], ["O", 0.3857, 0.3716, 0.9839], ["O", 0.6328, 0.1325, 0.4205], ["O", 0.2818, 0.7812, 0.4548], ["La", 0.5829, 0.5999, 0.9157], ["La", 0.7501, 0.5053, 0.4606], ["La", 0.7631, 0.4996, 0.5712], ["O", 0.9672, 0.2132, 0.5175], ["La", 0.1296, 0.6195, 0.7449], ["O", 0.331, 0.0778, 0.8081], ["Ca", 0.295, 0.797, 0.5315], ["O", 0.3039, 0.1743, 0.8986], ["O", 0.5478, 0.0489, 0.6275], ["Ca", 0.8746, 0.1377, 0.8395], ["La", 0.2315, 0.7251, 0.9139], ["O", 0.0795, 0.7383, 0.6808], ["O", 0.1269, 0.1193, 0.9815], ["La", 0.256, 0.0541, 0.6016], ["O", 0.5686, 0.5408, 0.6868], ["Ca", 0.7263, 0.7954, 0.5155], ["Ca", 0.98, 0.2598, 0.5869], ["La", 0.3004, 0.3808, 0.9032], ["La", 0.4723, 0.1463, 0.8551], ["O", 0.8046, 0.5968, 0.6358], ["Ca", 0.581, 0.6746, 0.6328], ["O", 0.7391, 0.7544, 0.7378], ["O", 0.7085, 0.734, 0.4473], ["La", 0.7497, 0.1822, 0.5158], ["O", 0.0587, 0.7927, 0.5427], ["O", 0.2614, 0.5448, 0.6481], ["O", 0.3702, 0.2582, 0.7143], ["O", 0.5273, 0.5023, 0.5882], ["O", 0.8203, 0.9385, 0.8248], ["O", 0.2709, 0.9483, 0.9555], ["Ca", 0.4083, 0.5352, 0.8241], ["O", 0.1243, 0.6326, 0.4225], ["Ca", 0.5378, 0.9219, 0.574], ["La", 0.6802, 0.3887, 0.8249], ["La", 0.0475, 0.0056, 0.5149], ["O", 0.3441, 0.8572, 0.5945], ["O", 0.9835, 0.3023, 0.9579], ["O", 0.2737, 0.5785, 0.5333]]}, "structure_after_r2scan": {"lattice_angstrom": [[10.88, 0.0, 0.0], [0.0, 10.88, 0.0], [0.0, 0.0, 33.349]], "sites_fractional": [["Si", 0.9748, 0.9865, 0.4059], ["Si", 0.2758, 0.272, 0.4103], ["Si", 0.0231, 0.5258, 0.4085], ["Si", 0.2254, 0.737, 0.4125], ["Si", 0.525, 0.0292, 0.4063], ["Si", 0.7333, 0.2307, 0.4055], ["Si", 0.4734, 0.4878, 0.4078], ["Si", 0.7705, 0.7806, 0.4065], ["Si", 0.1275, 0.3767, 0.3692], ["Si", 0.3768, 0.1309, 0.3676], ["Si", 0.1251, 0.8786, 0.3695], ["Si", 0.3674, 0.631, 0.3683], ["Si", 0.6236, 0.381, 0.3684], ["Si", 0.8717, 0.1254, 0.3643], ["Si", 0.6262, 0.8813, 0.3659], ["Si", 0.876, 0.6291, 0.3681], ["Si", 0.0021, 0.2528, 0.3267], ["Si", 0.2512, 0.0012, 0.3276], ["Si", 0.0033, 0.753, 0.3267], ["Si", 0.2497, 0.5011, 0.3264], ["Si", 0.5015, 0.2532, 0.3262], ["Si", 0.7497, 0.0009, 0.324], ["Si", 0.4991, 0.7505, 0.327], ["Si", 0.7515, 0.5021, 0.3271], ["Si", 0.125, 0.125, 0.2855], ["Si", 0.375, 0.375, 0.2855], ["Si", 0.125, 0.625, 0.2855], ["Si", 0.375, 0.875, 0.2855], ["Si", 0.625, 0.125, 0.2855], ["Si", 0.875, 0.375, 0.2855], ["Si", 0.625, 0.625, 0.2855], ["Si", 0.875, 0.875, 0.2855], ["Si", 0.0, 0.0, 0.2447], ["Si", 0.25, 0.25, 0.2447], ["Si", 0.0, 0.5, 0.2447], ["Si", 0.25, 0.75, 0.2447], ["Si", 0.5, 0.0, 0.2447], ["Si", 0.75, 0.25, 0.2447], ["Si", 0.5, 0.5, 0.2447], ["Si", 0.75, 0.75, 0.2447], ["Si", 0.125, 0.375, 0.2039], ["Si", 0.375, 0.125, 0.2039], ["Si", 0.125, 0.875, 0.2039], ["Si", 0.375, 0.625, 0.2039], ["Si", 0.625, 0.375, 0.2039], ["Si", 0.875, 0.125, 0.2039], ["Si", 0.625, 0.875, 0.2039], ["Si", 0.875, 0.625, 0.2039], ["Si", 0.0, 0.25, 0.1631], ["Si", 0.25, 0.0, 0.1631], ["Si", 0.0, 0.75, 0.1631], ["Si", 0.25, 0.5, 0.1631], ["Si", 0.5, 0.25, 0.1631], ["Si", 0.75, 0.0, 0.1631], ["Si", 0.5, 0.75, 0.1631], ["Si", 0.75, 0.5, 0.1631], ["Si", 0.125, 0.125, 0.1223], ["Si", 0.375, 0.375, 0.1223], ["Si", 0.125, 0.625, 0.1223], ["Si", 0.375, 0.875, 0.1223], ["Si", 0.625, 0.125, 0.1223], ["Si", 0.875, 0.375, 0.1223], ["Si", 0.625, 0.625, 0.1223], ["Si", 0.875, 0.875, 0.1223], ["Si", 0.9981, 0.0014, 0.0814], ["Si", 0.2542, 0.2444, 0.082], ["Si", 0.0024, 0.4973, 0.0805], ["Si", 0.2487, 0.7503, 0.0812], ["Si", 0.499, 0.0002, 0.0805], ["Si", 0.752, 0.2475, 0.0803], ["Si", 0.5026, 0.4974, 0.0825], ["Si", 0.7528, 0.7458, 0.0819], ["Si", 0.1316, 0.3683, 0.0416], ["Si", 0.3721, 0.1204, 0.0377], ["Si", 0.1204, 0.8744, 0.0409], ["Si", 0.3757, 0.6214, 0.0427], ["Si", 0.6236, 0.3703, 0.0405], ["Si", 0.875, 0.1234, 0.0377], ["Si", 0.6263, 0.8715, 0.0421], ["Si", 0.8764, 0.6212, 0.0391], ["Si", 0.0261, 0.2316, 0.9988], ["Si", 0.2212, 0.0118, 0.9979], ["Si", 0.9798, 0.7705, 0.9993], ["Si", 0.278, 0.4744, 0.0025], ["Si", 0.4834, 0.2644, 0.9983], ["Si", 0.7668, 0.9702, 0.9996], ["Si", 0.5172, 0.7278, 0.0033], ["Si", 0.7287, 0.5131, 0.9998], ["O", 0.9748, 0.4733, 0.4517], ["O", 0.51, 0.7586, 0.5172], ["O", 0.6549, 0.4141, 0.5137], ["O", 0.7299, 0.3776, 0.7501], ["O", 0.703, 0.7252, 0.8888], ["Ca", 0.0175, 0.2624, 0.4575], ["O", 0.7984, 0.2802, 0.4464], ["O", 0.9974, 0.4808, 0.5741], ["O", 0.828, 0.6097, 0.5154], ["O", 0.9132, 0.0911, 0.9022], ["O", 0.2553, 0.388, 0.8366], ["Ca", 0.6848, 0.9413, 0.7676], ["O", 0.2309, 0.2224, 0.4534], ["O", 0.1132, 0.5469, 0.8911], ["Ca", 0.2707, 0.7656, 0.6509], ["O", 0.6164, 0.0617, 0.7195], ["La", 0.5373, 0.2471, 0.5965], ["Ca", 0.9407, 0.3273, 0.753], ["Ca", 0.4751, 0.5501, 0.5211], ["O", 0.221, 0.5271, 0.9615], ["Ca", 0.2909, 0.4653, 0.5889], ["O", 0.8206, 0.9756, 0.5333], ["O", 0.6005, 0.5902, 0.8049], ["O", 0.4684, 0.7721, 0.9599], ["O", 0.7633, 0.276, 0.5806], ["O", 0.1049, 0.8582, 0.7657], ["O", 0.0417, 0.0521, 0.589], ["O", 0.5394, 0.1195, 0.5371], ["Ca", 0.7987, 0.5962, 0.7714], ["La", 0.5108, 0.6894, 0.7397], ["O", 0.4976, 0.8654, 0.7834], ["O", 0.6075, 0.284, 0.6639], ["La", 0.0548, 0.5945, 0.5175], ["Ca", 0.4804, 0.9871, 0.9444], ["O", 0.5427, 0.2051, 0.9588], ["La", 0.0268, 0.5426, 0.6441], ["Ca", 0.5549, 0.2503, 0.7351], ["O", 0.3988, 0.6912, 0.8723], ["O", 0.4572, 0.7868, 0.679], ["Ca", 0.1574, 0.288, 0.6946], ["O", 0.9117, 0.5545, 0.7138], ["O", 0.379, 0.3779, 0.4207], ["O", 0.5051, 0.2867, 0.8], ["Ca", 0.8418, 0.7417, 0.6868], ["La", 0.7685, 0.2226, 0.934], ["O", 0.8729, 0.8705, 0.9866], ["O", 0.5443, 0.9679, 0.8812], ["O", 0.1456, 0.8706, 0.8665], ["La", 0.0568, 0.9667, 0.705], ["La", 0.8933, 0.8774, 0.5955], ["Ca", 0.0617, 0.4665, 0.8312], ["Ca", 0.3799, 0.1067, 0.4908], ["Ca", 0.1293, 0.0516, 0.9081], ["Ca", 0.4454, 0.9918, 0.6858], ["O", 0.7027, 0.0118, 0.9579], ["Ca", 0.5685, 0.7889, 0.8416], ["O", 0.0368, 0.7177, 0.9585], ["O", 0.6963, 0.2191, 0.8704], ["O", 0.621, 0.6196, 0.991], ["Ca", 0.9817, 0.8252, 0.8219], ["O", 0.1275, 0.4131, 0.7527], ["O", 0.5206, 0.5506, 0.4493], ["Ca", 0.2811, 0.272, 0.7804], ["O", 0.7673, 0.4675, 0.955], ["O", 0.8626, 0.94, 0.6611], ["O", 0.0384, 0.1581, 0.7288], ["Ca", 0.7105, 0.088, 0.6634], ["O", 0.2374, 0.9815, 0.6686], ["O", 0.9842, 0.3424, 0.6544], ["O", 0.4941, 0.4333, 0.8812], ["Ca", 0.489, 0.769, 0.4514], ["Ca", 0.0003, 0.5152, 0.9454], ["Ca", 0.757, 0.9265, 0.8945], ["O", 0.9827, 0.6332, 0.7989], ["O", 0.3219, 0.2679, 0.6076], ["Ca", 0.4205, 0.4149, 0.6689], ["O", 0.4712, 0.9754, 0.4475], ["La", 0.7498, 0.4321, 0.6819], ["O", 0.8757, 0.8798, 0.4207], ["O", 0.6964, 0.7935, 0.5854], ["O", 0.3147, 0.6609, 0.7732], ["La", 0.2865, 0.8791, 0.8056], ["O", 0.2522, 0.0091, 0.5296], ["O", 0.8971, 0.3386, 0.8192], ["O", 0.0188, 0.0563, 0.4457], ["O", 0.3825, 0.3736, 0.9852], ["O", 0.6293, 0.1312, 0.4213], ["O", 0.2796, 0.7784, 0.4551], ["La", 0.5734, 0.6029, 0.9159], ["La", 0.7442, 0.5028, 0.4611], ["La", 0.7629, 0.4978, 0.5708], ["O", 0.9608, 0.2124, 0.5188], ["La", 0.1167, 0.6288, 0.7443], ["O", 0.3159, 0.0816, 0.8092], ["Ca", 0.2908, 0.7945, 0.5314], ["O", 0.2964, 0.1748, 0.9009], ["O", 0.5363, 0.0504, 0.6262], ["Ca", 0.8681, 0.1419, 0.8404], ["La", 0.2214, 0.7266, 0.9126], ["O", 0.0633, 0.745, 0.6762], ["O", 0.1207, 0.1201, 0.9831], ["La", 0.2547, 0.0515, 0.6009], ["O", 0.5708, 0.5455, 0.6871], ["Ca", 0.7244, 0.7936, 0.5154], ["Ca", 0.9723, 0.2582, 0.5883], ["La", 0.2911, 0.3814, 0.9034], ["La", 0.462, 0.1491, 0.8551], ["O", 0.7993, 0.5995, 0.6346], ["Ca", 0.5717, 0.6732, 0.6315], ["O", 0.7264, 0.7603, 0.7402], ["O", 0.7055, 0.7316, 0.4472], ["La", 0.7432, 0.18, 0.5159], ["O", 0.0525, 0.7906, 0.5423], ["O", 0.2468, 0.5387, 0.6497], ["O", 0.3571, 0.282, 0.715], ["O", 0.5091, 0.4947, 0.591], ["O", 0.8089, 0.9457, 0.8247], ["O", 0.2621, 0.9484, 0.9559], ["Ca", 0.3978, 0.5374, 0.8245], ["O", 0.1207, 0.6317, 0.4232], ["Ca", 0.5345, 0.9227, 0.5724], ["La", 0.6711, 0.3877, 0.8237], ["La", 0.0409, 0.0047, 0.5161], ["O", 0.3451, 0.8508, 0.594], ["O", 0.9768, 0.3045, 0.9599], ["O", 0.2664, 0.5773, 0.5335]]}, "definitions": "The barrier for holes is the channel's valence edge less the insulator's, and that for electrons is the insulator's conduction edge less the channel's. By our own rule, the glass's valence edge passes over one filled level for every 20 anions, which in oxides usually puts it 0.2 to 0.7 eV under the highest, and with nitrogen can put it further. Its conduction edge passes over up to as many empty levels that are spread over fewer than ten atoms.", "run_times": ["r²SCAN and HSE06 on the channel's crystal in our DFT code (8 atoms): 26 s on 16 vCPUs (Intel Xeon).", "melt, quench and vibrations of the glass with PET-MAD, 6 runs (99 atoms): 1,885 to 1,964 s each on 4 vCPUs (AMD EPYC).", "r²SCAN relaxation of the glass in our DFT code, 6 runs (99 atoms): 185 to 927 s each on 16 vCPUs (AMD EPYC, Intel Xeon).", "levels of the glass in our DFT code, once with HSE06 and twice with dielectric-dependent PBE0, 6 runs (99 atoms): 221 to 698 s each on 16 vCPUs (AMD EPYC).", "melt and quench of the insulator on the channel with PET-MAD, 10 runs (214 atoms): 634 to 1,375 s each on 16 vCPUs (AMD EPYC, Intel Xeon).", "r²SCAN relaxation of the stack in our DFT code, 10 runs (214 atoms): 192 to 502 s each on 16 vCPUs (AMD EPYC, Intel Xeon)."]}